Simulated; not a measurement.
{"material": "amorphous SiO₂/largely crystalline HfO₂ with an oxide layer of 75% Po and 25% Ga", "family": "dipole layers between amorphous silica and largely crystalline hafnia", "design": {"dopant": "Po", "codopant": "Ga", "share": 25}, "added_cations_1e14_per_cm2": {"Ga": 1.81, "Po": 5.44}, "method": "Learned potentials made this structure. NEP89 quenched the two films, and PET-MAD relaxed them, and then, with every mass set to 25 u, melted the middle of the stack at 5000 K, held it at 3200 K for 4.5 ps, cooled it to 1400 K in 9 ps and then to 100 K, and relaxed it. r²SCAN at 500 eV (PAW, Γ point, dipole correction) then relaxed it for up to 12 steps, towards 0.12 eV/Å. Atoms tagged 0 stayed where the potentials put them, and those tagged 2 moved as one body. The undoped stacks' and crystalline oxides' values were calculated beforehand in the DFT code, with the same PAW files. A threshold shift is the vacuum step of a blank, which is the same stack with a layer of HfO₂, less this stack's.", "check_against_measurements": "This method missed its check: for six elements, differences between mean shifts were 0.32 V off, where 0.25 was allowed and predicting no change gives 0.44. That supports a large change's direction, and not its size. The other quantities are unchecked. No measured shift was compared for Ga. No measured shift was compared for Po.", "limits": "There is no silicon channel, gate metal or fixed charge, and the layer was put at the interface by hand. The potentials have no explicit long-range electrostatics. PET-MAD's energies favour large dipoles more than r²SCAN's do, so it probably exaggerates differences between layers. The slab's free faces can set its gap. The melt's height is fixed by an assumed volume for each oxide, which the added thickness mostly repeats.", "note": "This is one small glass. Its step scatters from glass to glass by 0.6 to 1.2 V, depending on the layer, so only the mean of many is a prediction. A state's shares are as the DFT code divides it among the atoms, and another division would give other shares.", "zero_of_the_shifts": "The blank only adds HfO₂ to HfO₂, which should shift nothing, yet its vacuum step lies 0.26 ± 0.05 V from that of the stack with no layer, for an unknown cause. So the zero of these shifts is unsure by about that much, and those from the blank were mostly more negative than the measured ones.", "threshold_shift_of_all_cells_V": {"mean": -0.705, "standard_error": 0.066, "cells": 123, "mean_from_the_stack_with_no_layer": -0.446}, "r2SCAN": {"vacuum_step_hafnia_less_silica_eV": -0.226, "slab_gap_eV": 3.1, "highest_filled_state_shares": {"Si": 0.0, "O": 0.95, "Hf": 0.05, "Po": 0.0, "Ga": 0.0}, "lowest_empty_state_shares": {"Si": 0.02, "O": 0.49, "Hf": 0.01, "Po": 0.46, "Ga": 0.02}, "threshold_shift_V": -1.39, "largest_force_left_eV_per_angstrom": 0.06, "dopants": {"Ga": {"effective_coordination_number": 4.56, "oxygen_bond_angstrom": 1.941, "share_of_its_oxygens_on_Si": 0.2, "share_of_its_oxygens_on_Hf": 0.8}, "Po": {"effective_coordination_number": 3.7, "oxygen_bond_angstrom": 2.073, "share_of_its_oxygens_on_Si": 0.32, "share_of_its_oxygens_on_Hf": 0.53}}, "Si_O_Si_bridges": 44, "oxygens_on_one_Si": 8, "O_O_bonds": 0}, "structure_from_the_learned_potentials": {"cell_angstrom": [10.5, 10.5, 29.0], "elements": "Si O Si O O O O O O Si O O O O Si Si O Si O Si O O O O Si O Si Si O O Si O O Si Si Si O O O Si O Si O O O Si Si Si Si O O O O O O O O O O O Si Si O O Si O O Si O O O O Hf O O O O O O O O O O O Hf Hf Hf O Hf O O O O O Hf Hf O O Hf O Hf O O O Hf O O O O Hf Hf O O Hf O O O O Hf Hf O O Hf Hf O O Hf O O Hf O O O Hf Hf O O O Hf O Hf O Hf O O O O Po Po O Ga O O O Po O O O Po O Ga Po Po O O O O", "tags": "11101010110010101110000110000110000010011010110111100110111000100001110011112122211211121222111221212222121122212221211121121112211112211221222211111111111111111111111", "positions_angstrom": [[8.321, 8.748, 12.538], [10.374, 0.865, 10.085], [9.746, 2.617, 15.798], [9.895, 1.526, 6.054], [6.204, 2.657, 12.117], [2.95, 8.216, 5.332], [3.915, 7.781, 12.63], [3.954, 6.67, 8.756], [8.761, 1.932, 11.909], [1.939, 2.476, 12.018], [7.539, 0.433, 5.285], [5.524, 9.154, 5.256], [1.29, 7.443, 11.8], [8.316, 4.594, 7.697], [9.947, 0.85, 11.66], [4.426, 3.384, 8.579], [5.201, 0.524, 10.934], [7.241, 4.468, 8.9], [2.35, 6.22, 14.214], [0.412, 2.685, 6.597], [1.203, 8.597, 7.243], [1.874, 0.763, 8.221], [1.94, 2.366, 6.18], [7.3, 5.774, 9.889], [7.444, 5.983, 11.517], [10.326, 4.081, 6.032], [7.068, 9.426, 5.727], [8.041, 10.284, 8.326], [0.317, 2.795, 8.225], [6.144, 0.273, 18.151], [4.865, 2.033, 11.392], [9.375, 7.399, 7.277], [2.1, 6.208, 6.826], [9.219, 7.242, 5.66], [4.06, 9.236, 5.986], [2.875, 1.327, 7.031], [1.807, 2.524, 10.385], [3.12, 4.274, 8.251], [8.546, 5.795, 5.334], [7.691, 3.068, 11.498], [6.056, 6.147, 12.28], [1.636, 7.568, 6.053], [8.44, 7.249, 11.855], [5.764, 4.244, 8.226], [7.57, 3.197, 9.886], [6.193, 9.767, 10.708], [8.265, 1.59, 6.162], [4.074, 8.257, 9.004], [1.413, 7.561, 10.206], [4.544, 2.992, 10.14], [7.502, 10.185, 9.824], [0.289, 7.352, 5.127], [3.415, 0.221, 5.987], [5.969, 3.777, 17.007], [5.331, 8.645, 9.936], [9.588, 9.929, 7.991], [5.961, 5.651, 18.372], [3.508, 2.002, 12.314], [9.475, 9.853, 12.084], [7.849, 1.303, 7.741], [10.303, 8.498, 8.04], [2.657, 5.803, 8.3], [1.59, 6.103, 9.486], [7.112, 9.356, 7.359], [8.732, 4.411, 6.153], [4.313, 8.902, 7.537], [8.168, 8.371, 5.125], [0.972, 1.713, 9.237], [8.442, 3.355, 16.492], [0.039, 8.155, 9.593], [4.19, 2.051, 7.677], [7.878, 3.098, 5.661], [7.939, 9.697, 18.564], [3.239, 3.612, 16.677], [0.723, 6.056, 20.079], [0.543, 5.479, 16.025], [0.74, 4.211, 23.874], [1.559, 8.852, 19.687], [4.241, 4.212, 23.874], [0.741, 9.46, 23.874], [9.493, 1.802, 21.864], [7.388, 2.93, 19.491], [6.463, 8.241, 17.705], [7.741, 9.459, 23.873], [7.268, 7.909, 15.795], [5.995, 7.16, 19.712], [2.722, 7.294, 19.696], [4.242, 9.46, 23.874], [4.897, 9.644, 16.908], [5.992, 9.777, 22.054], [5.99, 1.804, 21.865], [9.492, 9.777, 22.053], [9.38, 0.738, 18.423], [4.434, 8.302, 19.797], [0.662, 4.692, 18.067], [2.491, 8.31, 23.445], [4.238, 7.02, 23.812], [9.753, 8.674, 18.729], [9.492, 3.06, 23.447], [0.556, 8.562, 14.276], [4.242, 5.645, 22.344], [7.744, 4.211, 23.875], [7.744, 7.018, 23.814], [4.243, 1.77, 23.821], [9.419, 7.007, 19.757], [2.491, 4.529, 22.056], [2.273, 1.024, 18.018], [7.664, 8.292, 19.999], [9.492, 4.524, 22.052], [5.992, 3.06, 23.448], [9.492, 8.309, 23.445], [2.508, 6.033, 18.023], [0.742, 7.018, 23.818], [4.243, 0.398, 22.349], [2.486, 7.056, 21.86], [10.041, 3.406, 14.386], [0.742, 1.769, 23.82], [7.498, 5.904, 15.65], [7.786, 4.485, 18.336], [2.636, 1.975, 19.804], [2.493, 1.807, 21.866], [9.613, 1.086, 15.301], [0.646, 10.18, 18.6], [2.492, 3.062, 23.449], [4.526, 2.948, 19.283], [5.725, 8.915, 15.297], [4.136, 4.613, 18.279], [5.993, 4.528, 22.056], [5.992, 7.053, 21.862], [5.93, 1.535, 19.715], [7.792, 5.722, 20.18], [4.183, 5.728, 20.182], [9.735, 3.63, 19.093], [7.743, 0.395, 22.347], [0.741, 5.647, 22.344], [0.815, 0.994, 20.212], [3.33, 8.54, 17.492], [7.742, 1.768, 23.816], [0.743, 0.397, 22.348], [0.834, 9.661, 16.592], [7.744, 5.644, 22.345], [9.495, 7.053, 21.862], [5.992, 8.31, 23.444], [2.493, 9.781, 22.057], [0.503, 2.89, 16.826], [8.528, 9.256, 16.557], [9.344, 5.88, 18.066], [6.633, 4.148, 15.18], [2.536, 1.849, 16.136], [0.837, 1.304, 12.458], [9.848, 9.769, 15.338], [7.717, 0.526, 20.271], [8.118, 4.547, 12.064], [4.334, 0.908, 16.164], [2.235, 8.953, 13.021], [2.665, 8.576, 9.8], [8.414, 8.66, 14.146], [3.075, 8.997, 14.934], [0.446, 5.237, 14.03], [1.768, 3.88, 12.792], [9.183, 2.009, 19.823], [4.029, 5.768, 12.945], [1.908, 7.846, 16.157], [6.849, 9.306, 12.101], [2.121, 3.747, 19.13], [4.169, 0.655, 20.282], [4.894, 5.317, 14.733]]}, "structure_after_r2SCAN": {"cell_angstrom": [10.5, 10.5, 29.0], "elements": "Si O Si O O O O O O Si O O O O Si Si O Si O Si O O O O Si O Si Si O O Si O O Si Si Si O O O Si O Si O O O Si Si Si Si O O O O O O O O O O O Si Si O O Si O O Si O O O O Hf O O O O O O O O O O O Hf Hf Hf O Hf O O O O O Hf Hf O O Hf O Hf O O O Hf O O O O Hf Hf O O Hf O O O O Hf Hf O O Hf Hf O O Hf O O Hf O O O Hf Hf O O O Hf O Hf O Hf O O O O Po Po O Ga O O O Po O O O Po O Ga Po Po O O O O", "tags": "11101010110010101110000110000110000010011010110111100110111000100001110011112122211211121222111221212222121122212221211121121112211112211221222211111111111111111111111", "positions_angstrom": [[8.376, 8.687, 12.488], [10.374, 0.864, 10.072], [9.885, 2.416, 15.688], [9.895, 1.526, 6.054], [6.225, 2.664, 12.101], [2.95, 8.216, 5.332], [3.967, 7.658, 12.558], [3.954, 6.67, 8.756], [8.771, 1.901, 11.888], [1.971, 2.432, 11.993], [7.539, 0.433, 5.285], [5.524, 9.154, 5.256], [1.317, 7.367, 11.781], [8.316, 4.594, 7.697], [9.969, 0.826, 11.654], [4.426, 3.384, 8.579], [5.242, 0.503, 10.944], [7.243, 4.448, 8.891], [2.449, 6.1, 14.189], [0.412, 2.685, 6.597], [1.203, 8.597, 7.243], [1.874, 0.763, 8.221], [1.94, 2.366, 6.18], [7.316, 5.752, 9.858], [7.499, 5.958, 11.476], [10.326, 4.081, 6.032], [7.068, 9.426, 5.727], [8.041, 10.284, 8.326], [0.317, 2.795, 8.225], [6.311, 0.025, 18.063], [4.897, 2.01, 11.381], [9.375, 7.399, 7.277], [2.1, 6.208, 6.826], [9.219, 7.242, 5.66], [4.06, 9.236, 5.986], [2.875, 1.327, 7.031], [1.835, 2.502, 10.363], [3.12, 4.274, 8.251], [8.546, 5.795, 5.334], [7.718, 3.049, 11.472], [6.127, 6.126, 12.249], [1.636, 7.568, 6.053], [8.507, 7.223, 11.744], [5.764, 4.244, 8.226], [7.575, 3.17, 9.862], [6.222, 9.737, 10.712], [8.265, 1.59, 6.162], [4.078, 8.255, 9.007], [1.416, 7.54, 10.196], [4.56, 2.973, 10.133], [7.516, 10.175, 9.822], [0.289, 7.352, 5.127], [3.415, 0.221, 5.987], [6.104, 3.519, 16.912], [5.341, 8.637, 9.932], [9.588, 9.929, 7.991], [6.136, 5.389, 18.278], [3.541, 1.961, 12.297], [9.508, 9.825, 12.057], [7.849, 1.303, 7.741], [10.303, 8.498, 8.04], [2.657, 5.803, 8.3], [1.574, 6.09, 9.462], [7.112, 9.356, 7.359], [8.732, 4.411, 6.153], [4.313, 8.902, 7.537], [8.168, 8.371, 5.125], [0.973, 1.709, 9.232], [8.551, 3.087, 16.391], [0.048, 8.154, 9.588], [4.19, 2.051, 7.677], [7.878, 3.098, 5.661], [8.085, 9.42, 18.499], [3.401, 3.348, 16.534], [0.876, 5.722, 19.96], [0.698, 5.304, 16.003], [0.902, 3.876, 23.793], [1.694, 8.501, 19.571], [4.404, 3.876, 23.794], [0.904, 9.125, 23.794], [9.656, 1.466, 21.784], [7.558, 2.635, 19.422], [6.624, 7.987, 17.613], [7.904, 9.124, 23.793], [7.4, 7.689, 15.721], [6.151, 6.862, 19.653], [2.88, 6.973, 19.651], [4.405, 9.124, 23.794], [5.06, 9.426, 16.829], [6.155, 9.442, 21.974], [6.152, 1.469, 21.784], [9.655, 9.441, 21.973], [9.54, 0.466, 18.346], [4.582, 7.986, 19.723], [0.82, 4.426, 18.037], [2.653, 7.974, 23.364], [4.401, 6.684, 23.731], [9.89, 8.391, 18.632], [9.655, 2.725, 23.366], [0.637, 8.39, 14.208], [4.404, 5.309, 22.264], [7.906, 3.875, 23.794], [7.906, 6.683, 23.734], [4.406, 1.435, 23.741], [9.571, 6.729, 19.683], [2.654, 4.194, 21.975], [2.421, 0.754, 17.94], [7.82, 7.989, 19.919], [9.655, 4.189, 21.971], [6.154, 2.724, 23.367], [9.655, 7.974, 23.365], [2.71, 5.786, 17.918], [0.904, 6.683, 23.738], [4.406, 0.062, 22.268], [2.648, 6.72, 21.78], [10.084, 3.312, 14.31], [0.905, 1.434, 23.74], [7.736, 5.683, 15.52], [7.936, 4.208, 18.291], [2.815, 1.685, 19.741], [2.656, 1.472, 21.786], [9.822, 0.898, 15.12], [0.794, 9.893, 18.547], [2.654, 2.726, 23.368], [4.689, 2.641, 19.164], [5.839, 8.651, 15.209], [4.302, 4.327, 18.178], [6.156, 4.192, 21.976], [6.155, 6.717, 21.782], [6.08, 1.248, 19.654], [7.956, 5.416, 20.102], [4.353, 5.402, 20.091], [9.907, 3.328, 19.017], [7.906, 0.059, 22.266], [0.904, 5.311, 22.264], [1.001, 0.674, 20.138], [3.488, 8.34, 17.395], [7.904, 1.433, 23.736], [0.906, 0.062, 22.267], [0.969, 9.44, 16.527], [7.906, 5.308, 22.264], [9.658, 6.717, 21.782], [6.154, 7.974, 23.364], [2.655, 9.446, 21.977], [0.657, 2.676, 16.684], [8.654, 9.06, 16.468], [9.476, 5.594, 18.0], [6.789, 3.967, 15.133], [2.677, 1.585, 16.079], [0.874, 1.262, 12.423], [9.98, 9.58, 15.285], [7.868, 0.214, 20.186], [8.174, 4.521, 12.023], [4.466, 0.659, 16.052], [2.297, 8.807, 13.011], [2.668, 8.565, 9.803], [8.507, 8.499, 14.072], [3.155, 8.829, 14.87], [0.519, 5.114, 14.037], [1.805, 3.833, 12.757], [9.326, 1.717, 19.756], [4.15, 5.676, 12.971], [2.064, 7.639, 16.132], [6.894, 9.254, 12.085], [2.308, 3.458, 19.014], [4.328, 0.35, 20.187], [5.083, 5.242, 14.715]]}, "run_times": ["melt and quench of 2 cells with the learned potential PET-MAD, 64 runs (167 atoms): 2,151 to 11,276 s each on 4 vCPUs (AMD EPYC, Intel Xeon).", "r²SCAN relaxation, 127 runs (167 atoms): 520 to 3,984 s each on 16 vCPUs (AMD EPYC, Intel Xeon).", "HSE06 single point, 4 runs (167 atoms): 663 to 1,108 s each on 16 vCPUs (AMD EPYC, Intel Xeon)."]}